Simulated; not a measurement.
{"formula": "Mg2Al2S5", "space_group": "P-3m1", "property": "point defect", "of": {"defect": "Mg on Al's site"}, "method": {"name": "HSE06 supercell at one k-point, with the atoms held where r²SCAN+rVV10 left them after a search in PBEsol, and corrected for its size", "program": "VASP 6.6.1, with our DFT code for the band gap and the permittivities, and pydefect 0.10.1 for the correction", "known_error": "This sort of defect wasn't checked systematically, but donors' levels deeper than 0.1 eV were 0.3 eV from measured ones on average, and anion vacancies' 0.5 eV; it binds localised holes less deeply than our study in r²SCAN, by up to 2 eV in the widest gaps."}, "notes": ["Charges from +1 to −1 were calculated, in a supercell of 63 atoms whose images lie 9.7 Å apart. There, at one mean-value k-point, away from Γ, VASP relaxed ten defect structures with PBEsol, and then, with r²SCAN+rVV10, the best at each charge that the defect held. A relaxation stops, often at its first step in the second functional, once it is predicted to gain under 4 meV more in the first or 8 meV in the second, and that gain is counted. One that runs out of steps may have up to 50 meV left. The size correction (after Kumagai and Oba) uses a static permittivity of 6.6 to 9.6 by axis.", "Only the nearest neighbours are listed, so longer bonds may be left out.", "The remaining notes are on the crystal's structure and ground state.", "The gap in r²SCAN+rVV10 is typically 20 to 30% too narrow, by our tests."], "caution": "Some of these results are doubtful; see the notes after them.", "values": {"host_band_gap_eV": 2.94, "stable_charges": [0, -1], "further_charges_may_be_stable": true, "transition_levels": [{"charges": "0/-1", "above_valence_band_eV": null, "below_conduction_band_eV": null}]}, "structure": {"cell": {"a": 3.683, "c": 15.205}, "sites": [["Mg", "2d", "1/3", "2/3", 0.0992], ["Al", "2d", "1/3", "2/3", 0.6692], ["S", "1a", 0, 0, 0], ["S", "2d", "1/3", "2/3", 0.3934], ["S", "2d", "1/3", "2/3", 0.811]], "relaxed_in": "r²SCAN+rVV10", "starting_structure": "a calculated one, made by putting other elements into a structure from the Materials Project or the Crystallography Open Database and relaxing it with the learned potential PET-OMat"}, "ground_state": {"method": "r²SCAN+rVV10", "program": "our DFT code", "energy_above_hull_meV_per_atom": 29, "magnetic_order": "none"}, "notes_on_the_results": {"notes": ["VASP then ran HSE06 on two of the defect's structures and on the perfect cell, with the atoms held. Those are the states that were stable in r²SCAN or might become so, and the hybrid hasn't tested any other charge. The valence-band top is the perfect cell's highest level, moved by r²SCAN's step from its k-point to the true top, and the gap of 2.9 eV is HSE06's by our DFT code.", "As the Fermi level rises through the gap, the defect's charge goes from 0 to −1. (0/−1) isn't settled: at a charge of 0, the study in r²SCAN, with self-interaction taken out, traps its hole, and the hybrid binds it less than that study does, and by under 0.6 eV if at all, on a structure from that study. It isn't known whether the defect can turn positive.", "Counting from the valence-band top, the study from r²SCAN+rVV10's energies, in the same gap, has (0/−1) at 0.75 eV. That study's energy at a charge of 0 isn't plain r²SCAN's, whose self-interaction tends to spread a carrier. The trapped hole's energy is taken from its orbital, as calculated in the same structure without that carrier.", "At a charge of −1, it has 4 S at 2.32 to 2.47 Å, where Al had 4 S at 2.16 to 2.33 Å.", "With self-interaction taken out, the study in r²SCAN traps a hole 0.75 eV from the valence-band top, at a charge of 0. Methods can differ by half an eV or more on such a carrier, even on one structure.", "These further numbers aren't settled. A state at a charge of 0 isn't counted, since a carrier is bound less than in r²SCAN with its self-interaction taken out. If it is counted, then by HSE06's own states, at 0 and −1, (0/−1) lies 0.28 eV above the valence-band top.", "No starting structure put a second hole into the first one's distortion, so a state with two may lie lower than any here, which would deepen its level or add one.", "HSE06 often makes so wide a gap too narrow, by a few tenths of an eV or, in the widest, by over 2 eV, so levels may lie further from one edge or both than is given, and one just inside the true gap may be missed."]}, "run_times": {"this_property": ["Our DFT code, r²SCAN single point, 2 runs (9 atoms): 6 s (300 k-points) and 8 s (72 k-points) on 4 vCPUs (AMD EPYC).", "Our DFT code, r²SCAN single point with band energies, 2 runs (9 atoms, 72 k-points): 7 s (bands at 26 k-points) and 11 s (bands at 74 k-points) on 4 vCPUs (AMD EPYC).", "Our DFT code, HSE06 single point with band energies (9 atoms, 72 k-points, bands at 1 k-point): 22 s on 16 vCPUs (AMD EPYC).", "Our DFT code, r²SCAN single point with band energies (9 atoms, 144 k-points, bands at 4 k-points): 6 s on 4 vCPUs (Intel Xeon 6975P-C).", "Our DFT code, r²SCAN DFPT Γ-point phonons, permittivity and Born charges with their ground state (9 atoms, 144 k-points, further k-points of its own for the field's response): 74 s on 4 vCPUs (Intel Xeon 6975P-C).", "pydefect, finite-size charge corrections, 15 runs: 2 to 6 s each on 4 vCPUs, summing to 42 s.", "Its runs, timed or not, include those on the perfect crystal, and the semilocal search for the defect's structures."]}}